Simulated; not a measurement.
{"formula": "Gd2H4Se", "space_group": "R-3m", "property": "Mössbauer parameters", "of": {"nucleus": "155Gd"}, "method": {"name": "r²SCAN", "program": "dft", "known_error": "In our tests its isomer shifts missed 17 measured ones by 0.02 mm/s on average, of a range of 0.7."}, "notes": ["The parameters are for atoms at rest. Velocities are for the γ ray of 86.5 keV. The coupling is eQVzz, for the ground level's tabulated quadrupole moment Q of +1270 mb (Stone, IAEA, INDC(NDS)-0833, 2021).", "The isomer shift is against a source in SmPd₃, from the density at the nucleus by a straight line that is fitted to the measured shifts of 17 sites. Thirteen of those sites are in closely related silicides, and none is in an oxide. In our tests on three metals, Vzz was 0.4 to 1.6 times the measured one.", "Spin–orbit coupling is left out, which can move the gradients at and beside Gd. In our tests it moved some heavy elements' by next to nothing, and Bi's in Bi₂Se₃ by over half.", "The gradients are those of the magnetic state, whose order, uneven filling of the orbitals or slight distortion can give a site a gradient or an asymmetry that the structure's symmetry forbids.", "The remaining notes are on the crystal's structure and ground state.", "The gap in r²SCAN is typically 20 to 30% too narrow, by our tests.", "r²SCAN can choose the wrong magnetic order, or give one to a crystal that really has none."], "structure": {"cell": {"a": 3.814, "c": 21.715}, "sites": [["Gd", "6c", 0, 0, 0.2415], ["H", "6c", 0, 0, 0.1373], ["H", "6c", 0, 0, 0.434], ["Se", "3a", 0, 0, 0]], "relaxed_in": "r²SCAN", "starting_structure": "a guess, made by putting other elements into another crystal's structure, and relaxing or resizing it with learned potentials"}, "values": {"sites": {"Gd": {"isomer_shift_mm_per_s": 0.57, "quadrupole_coupling_mm_per_s": 3.04, "Vzz_1e21_V_per_m2": 6.92, "asymmetry": 0.02, "Vzz_axis": "along c (towards a neighbouring H)"}}}, "ground_state": {"method": "r²SCAN", "program": "dft", "energy_above_hull_meV_per_atom": 0, "magnetic_order": "antiferromagnetic"}, "notes_on_the_results": {"notes": ["No hyperfine field is given, since in our tests at Eu and Gd its contact part was 3 to 8 times the whole measured field."]}, "run_times": {"this_property": ["r²SCAN single point with electric field gradients (14 atoms, 200 k-points, spin-polarised): 14 s on 16 vCPUs (AMD EPYC)."]}}